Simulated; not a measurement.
{"formula": "V6NiRu", "space_group": "Pm-3", "property": "Mössbauer parameters", "of": {"nucleus": "99Ru"}, "method": {"name": "r²SCAN", "program": "dft", "known_error": "In our tests its isomer shifts missed 11 measured ones by 0.06 mm/s on average, of a range of 1.9."}, "notes": ["The parameters are for atoms at rest. Velocities are for the γ ray of 89.4 keV.", "The isomer shift is against Ru metal, from the density at the nucleus by a straight line that is fitted to the measured shifts of 11 sites. Four of those are complex ions, which we calculated in salts of our own choice."], "values": {"sites": {"Ru": {"isomer_shift_mm_per_s": 0.41, "quadrupole_coupling_mm_per_s": 0}}}, "structure": {"cell": {"a": 4.694}, "sites": [["V", "6f", 0.2481, 0, 0.5], ["Ni", "1a", 0, 0, 0], ["Ru", "1b", 0.5, 0.5, 0.5]], "relaxed_in": "r²SCAN", "starting_structure": "a calculated one, made by putting other elements into a structure from the Materials Project or the Crystallography Open Database and relaxing it with the learned potential PET-OMat"}, "ground_state": {"method": "r²SCAN", "program": "dft", "energy_above_hull_meV_per_atom": 24, "magnetic_order": "none"}, "notes_on_the_results": {"notes": ["By Löwdin's projections, Ru's d orbitals hold 7.36 electrons. These counts move charge from anions to cations, so they compare only between sites with like neighbours, and to about 0.03 electron."]}, "run_times": {"this_property": ["r²SCAN single point with electric field gradients (8 atoms, 4,000 k-points): 13 s on 16 vCPUs (AMD EPYC).", "r²SCAN single point with electric field gradients (8 atoms, 2,000 k-points): 20 s on 4 vCPUs (AMD EPYC).", "r²SCAN single point (8 atoms, 864 k-points): 15 s on 4 vCPUs (AMD EPYC).", "Together these used 5.8 vCPU-minutes."]}}